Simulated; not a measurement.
{"material": "amorphous Ga₄₆Zn₃₇W₁₇ oxide", "nominal_atomic_percent": {"Ga": 17.9, "O": 61.09, "W": 6.61, "Zn": 14.4}, "how_its_cells_were_made": "The learned potential PET-MAD-S 1.6 cooled 6 melts of about 101 atoms (starting temperature 2800 to 3600 K) at 62 to 79 K/ps, with its pressure corrected to DFT's, to 45% of their starting temperature, and then to 300 K in a few ps. VASP, in r²SCAN+rVV10 without spin, then relaxed each glass's atoms and volume at 0 K. Springs kept the hot anions from pairing. So fast a quench leaves more disorder than a real glass has, and the composition may really crystallise or unmix.", "cells": 6, "density": {"method": "The volume that VASP's r²SCAN+rVV10 gave after the learned potential's quench.", "known_error": "It was 4% from the measured density (root mean square) in 45 oxide glasses and dense films.", "g_per_cm3": 5.66}, "thermal_conductivity": {"method": "Calculated by the harmonic theory of Allen and Feldman, in r²SCAN+rVV10 without spin, by our plane-wave PAW DFT code. That relaxed each cell's atoms again at its volume, to 0.003 eV/Å, and found its force constants by perturbation theory, at 500 eV and Γ. They were interpolated to 4×4×4 wavevectors, with the long-ranged forces of the Born charges. A mode's diffusivity sums its couplings to the others by the heat flux, and we gave that sum's delta function a Gaussian's standard deviation of 0.99 to 1 meV, which is four spacings of the lower half of the modes. The modes have Bose–Einstein statistics, and the structure is frozen at every temperature. Anharmonicity, the long free paths of sound waves, any electrons' heat and a film's interfaces are left out.", "known_error": "It usually reads low, and it failed its check on films. For about 55 bulk oxide glasses at room temperature, it gave a median 0.8 of the measured value, and 0.65 to 1.1 for eight in ten. About a quarter of those were measured as diffusivities, which we multiplied by our own heat capacities. For 19 oxide and nitride films the median was 0.8 too, but that range was 0.5 to 1.6, and it predicted the changes between one laboratory's films no better than assuming none. In–Zn and In–Ga–Zn oxides read 0.45 to 0.75, and no oxide of Hf or Zr could be checked. Other temperatures are nearly unchecked, and the cold values can be much lower still, as Si₃N₄'s was at 100 K.", "numerical_tests": "In tests on three to fourteen oxide cells each, other k-points, a higher cutoff or HSE06 moved the value at 300 K by under 2%. Twice the atoms moved Al₂O₃'s by 2%, and SiO₂'s by −1 ± 8%. VASP's force constants, with our own sum, agreed within 3% in two cells.", "cautions": ["Some of these results are doubtful; see the notes after them."], "at_300_k_w_per_m_k": 0.675, "its_standard_error_over_the_cells": 0.02, "by_cell_at_300_k_w_per_m_k": {"1": 0.666, "2": 0.729, "3": 0.725, "4": 0.715, "5": 0.614, "6": 0.6}, "thermal_diffusivity_at_300_k_mm2_per_s": 0.278, "by_temperature_w_per_m_k": {"100 K": 0.399, "150 K": 0.513, "200 K": 0.587, "250 K": 0.639, "300 K": 0.675, "400 K": 0.721, "500 K": 0.747, "600 K": 0.763}, "notes_on_the_results": {"cautions": ["In cell 6, some interpolated modes away from Γ are imaginary, and are left out."]}}, "minimum_thermal_conductivity": {"method": "Cahill and Pohl's formula, for comparison, with the speeds of sound from Voigt's averages of VASP's r²SCAN+rVV10 elastic constants. For those a learned potential proposed how the ions follow a strain.", "known_error": "For about 75 oxides and nitrides, the value at 300 K was a median 1.0 times the measured one, and 0.7 to 1.6 for eight in ten. Such cells' Young's moduli average about a fifth under the measured ones, so the speeds are probably a tenth low.", "longitudinal_and_transverse_speeds_km_per_s": [4.09, 2.23], "at_300_k_w_per_m_k": 0.8, "at_high_temperature_w_per_m_k": 0.86}, "thermodynamics": {"method": "Our harmonic sums over the same r²SCAN+rVV10 modes of our DFT code, at constant volume.", "known_error": "They weren't checked against measurements. They leave out anharmonicity, expansion, the glass transition and the configurational entropy.", "heat_capacity_j_per_g_k": {"100 K": 0.196, "150 K": 0.28, "200 K": 0.343, "250 K": 0.391, "300 K": 0.428, "400 K": 0.476, "500 K": 0.504, "600 K": 0.522}, "vibrational_entropy_at_300_k_j_per_k_and_mole_of_atoms": 21.2, "zero_point_energy_mev_per_atom": 68.7}, "vibrations": {"method": "Our sums over the same harmonic r²SCAN+rVV10 modes and Allen–Feldman diffusivities of our DFT code, with the cells pooled. A participation ratio is 1 where all atoms share a mode's energy equally.", "known_error": "They weren't checked against measurements. In four cells of various glasses, VASP's wavenumbers agreed within about 5 cm⁻¹ (root mean square). So small a cell describes the lowest band poorly, and overstates a localised mode's participation ratio.", "columns": ["per cent of the modes", "their mean diffusivity in mm²/s", "per cent of the conductivity at 300 K", "their mean participation ratio at Γ", "per cent of the infrared intensity at Γ, by the Born charges of every cell"], "by_wavenumber_per_cm": {"0 to 100": [11.6, 0.471, 25.7, 0.28, 0.9], "100 to 200": [20.7, 0.348, 33.0, 0.38, 5.0], "200 to 300": [16.5, 0.274, 19.2, 0.4, 9.2], "300 to 400": [12.9, 0.183, 9.0, 0.32, 11.2], "400 to 500": [8.7, 0.127, 3.7, 0.17, 14.2], "500 to 600": [8.9, 0.15, 3.6, 0.14, 20.3], "600 to 700": [7.7, 0.172, 3.0, 0.13, 14.7], "700 to 800": [6.4, 0.157, 1.8, 0.11, 11.0], "800 to 900": [4.1, 0.134, 0.7, 0.08, 9.8], "900 to 1000": [2.4, 0.051, 0.1, 0.05, 3.5], "1000 to 1100": [0.2, 0.016, 0.0, 0.04, 0.2]}}, "dielectric_response": {"method": "Perturbation theory in r²SCAN+rVV10 by our DFT code, on a shifted 2×2×2 mesh, with the ions' part from the harmonic modes at Γ. One soft mode can dominate that part in a cell, so these are medians over every cell.", "known_error": "These weren't themselves checked against measurements. In 356 oxide cells both constants were a median 2% above those of a method in VASP, whose static constant erred by about 25% against measured oxides. That one was 1.6 to 1.8 times too high for five of nine films with much La or Zr, and only 0.4 to 0.6 of the four highest measured constants, those of Nb₂O₅, SrTa₂O₆, LaLuO₃ and a bismuth borate.", "electronic_dielectric_constant": 3.69, "static_dielectric_constant": 11.5, "mean_born_charges_e": {"Ga": 3.0, "O": -1.95, "W": 5.26, "Zn": 2.22}}, "run_times": ["r²SCAN+rVV10 relaxation, perturbation theory with a field and Allen–Feldman sums in our DFT code, 6 runs (97 to 103 atoms): 539 to 641 s each on 16 vCPUs (AMD EPYC)."]}